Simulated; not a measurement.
{"formula": "CaMg(CO3)2", "space_group": "R-3", "property": "relaxed structure and ground state", "method": {"name": "optB86b-vdW", "program": "VASP 6.6.1", "in_general": "The crystal is relaxed with density functional theory in VASP, a plane-wave PAW code, using optB86b-vdW, a nonlocal van der Waals functional, with spin. DFT starts from a learned potential's guess (PET-MAD or PET-OMat) where that lies near the starting structure, and from the starting structure too where the guess goes far. A few collinear magnetic orders are tried wherever a moment survives, and the relaxation keeps the starting symmetry unless such an order lowers it. All this is at 0 K, for perfectly ordered crystals, without zero-point energy, spin–orbit coupling or a Hubbard U. VASP gives the energies, forces and stresses, and our own optimiser moves the atoms and the cell, with the stress corrected for the finite cutoff."}, "values": {"volume_Å3_per_atom": 10.7, "density_g_per_cm3": 2.86, "formation_energy_eV_per_atom": -2.307, "band_gap_eV": 5.1, "least_direct_gap_eV": 5.49, "magnetic_order": "none"}, "structure": {"cell": {"a": 4.828, "c": 15.898}, "sites": [["Ca", "3a", 0, 0, 0], ["Mg", "3b", 0, 0, 0.5], ["C", "6c", 0, 0, 0.243], ["O", "18f", 0.0324, 0.2828, 0.2441]], "relaxed_in": "optB86b-vdW", "starting_structure": "a measured one from the Crystallography Open Database", "before_relaxation": {"space_group": "R-3", "cell": {"a": 4.807, "c": 16.002}, "sites": [["Ca", "3a", 0, 0, 0], ["Mg", "3b", 0, 0, 0.5], ["C", "6c", 0, 0, 0.2429], ["O", "18f", 0.0354, 0.2834, 0.2439]]}}, "measured": ["Measured at 297 K: a = 4.807 Å and c = 16.002 Å (Reeder and Markgraf, American Mineralogist 71, 795, 1986; COD 9001004). The relaxed volume is 0.2% larger. In the measured cell, the relaxed fractional coordinates put every atom within 0.02 Å of its measured place."], "notes_on_the_results": {"notes": ["Relaxed CaMg(CO₃)₂: space group R-3, 10 atoms in the primitive cell, 10.70 Å³ per atom, 2.86 g/cm³", "Neighbours: Ca has 6 O at 2.37 Å [CaO₆ octahedron]. Mg has 6 O at 2.09 Å [MgO₆ octahedron]. C has 3 O at 1.29 Å. O has 1 C at 1.29 Å, 1 Mg at 2.09 Å and 1 Ca at 2.37 Å. The shortest Ca–Mg distance is 3.85 Å.", "Formation energy: −2.307 eV per atom, from fcc Ca (space group Fm-3m), hcp Mg (space group P6_3/mmc), graphite (space group P6_3/mmc) and O₂ molecules.", "Magnetism: no moments survive from a start with parallel spins.", "Band gap (optB86b-vdW): 5.10 eV, indirect, from a point near k = (0.56, −0.13, 0.56) to the zone-boundary point k = (0, 0, 1.5). The least direct gap is 5.49 eV, at the zone-boundary point k = (0, 0.5, 1). Here k is in the reciprocal axes of the conventional cell."]}, "run_times": {"this_calculation": ["VASP, optB86b-vdW single point, 2 runs (10 atoms): 26 s (4×4×4 k-mesh, spin-polarised, light settings) and 50 s (196 k-points) on 16 vCPUs (AMD EPYC).", "The learned potential PET-OMat, finite-difference Hessian to precondition DFT's relaxation (10 atoms): 8 s on 4 vCPUs (Intel Xeon).", "VASP, optB86b-vdW relaxation (10 atoms, 4×4×4 k-mesh, 3 steps): 50 s on 16 vCPUs (Intel Xeon).", "VASP, optB86b-vdW single point with band energies (10 atoms, 98 k-points, bands at 247 k-points): 2.0 min on 16 vCPUs (Intel Xeon).", "Together these used 66 vCPU-minutes."]}}